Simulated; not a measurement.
{"material": "amorphous SiO₂/largely crystalline HfO₂ with an oxide layer of 75% Dy and 25% Al", "family": "dipole layers between amorphous silica and largely crystalline hafnia", "design": {"dopant": "Dy", "codopant": "Al", "share": 25}, "added_cations_1e14_per_cm2": {"Al": 1.81, "Dy": 5.44}, "method": "Learned potentials made this structure. NEP89 quenched the two films, and PET-MAD relaxed them, and then, with every mass set to 25 u, melted the middle of the stack at 5000 K, held it at 3200 K for 4.5 ps, cooled it to 1400 K in 9 ps and then to 100 K, and relaxed it. r²SCAN in our DFT code at 500 eV (PAW, Γ point, dipole correction) then relaxed it for up to 12 steps, towards 0.12 eV/Å. Atoms tagged 0 stayed where the potentials put them, and those tagged 2 moved as one body. The undoped stacks' and crystalline oxides' values were calculated beforehand in our DFT code, with the same PAW files. A threshold shift is the vacuum step of a blank, which is the same stack with a layer of HfO₂, less this stack's. The learned potential is poor for open 4f shells, so it melted Y in place of Dy, and only the DFT relaxation tells the two apart. There Dy is trivalent, with its 4f electrons held in the core, so their levels are left out of the gap.", "check_against_measurements": "This method missed its check: for six elements, differences between mean shifts were 0.32 V off, where 0.25 was allowed and predicting no change gives 0.44. That supports a large change's direction, and not its size. The other quantities are unchecked. Measured with Al alone, in other stacks: +40 mV for each 10¹⁴/cm² (Suarez-Segovia et al., IEEE Electron Device Letters), and +0.12 V for 0.56 nm of its oxide (Zheng et al., IEEE Transactions on Electron Devices, 2022). Measured with Dy alone, in other stacks: about −0.25 V from a 1 nm cap, of which an unknown share reached the interface (Van Elshocht et al., Journal of Vacuum Science and Technology B 27, 209, 2009).", "limits": "There is no silicon channel, gate metal or fixed charge, and the layer was put at the interface by hand. The potentials have no explicit long-range electrostatics. PET-MAD's energies favour large dipoles more than r²SCAN's do, so it probably exaggerates differences between layers. The slab's free faces can set its gap. The melt's height is fixed by an assumed volume for each oxide, which the added thickness mostly repeats.", "note": "This is one small glass. Its step scatters from glass to glass by 0.6 to 1.2 V, depending on the layer, so only the mean of many is a prediction. A state's shares are as our DFT code divides it among the atoms, and another division would give other shares.", "caution": "Some of these results are doubtful; see the notes after them.", "zero_of_the_shifts": "The blank only adds HfO₂ to HfO₂, which should shift nothing, yet its vacuum step lies 0.26 ± 0.05 V from that of the stack with no layer, for an unknown cause. So the zero of these shifts is unsure by about that much, and those from the blank were mostly more negative than the measured ones.", "threshold_shift_of_all_cells_V": {"mean": -0.287, "standard_error": 0.082, "cells": 128, "mean_from_the_stack_with_no_layer": -0.023}, "r2SCAN": {"vacuum_step_hafnia_less_silica_eV": -0.115, "slab_gap_eV": 3.926, "highest_filled_state_shares": {"O": 0.95, "Si": 0.0, "Hf": 0.05, "Dy": 0.0, "Al": 0.0}, "lowest_empty_state_shares": {"O": 0.57, "Si": 0.15, "Hf": 0.27, "Dy": 0.01, "Al": 0.0}, "threshold_shift_V": -1.714, "largest_force_left_eV_per_angstrom": 0.112, "dopants": {"Al": {"effective_coordination_number": 3.95, "oxygen_bond_angstrom": 1.769, "share_of_its_oxygens_on_Si": 0.25, "share_of_its_oxygens_on_Hf": 0.62}, "Dy": {"effective_coordination_number": 5.49, "oxygen_bond_angstrom": 2.275, "share_of_its_oxygens_on_Si": 0.38, "share_of_its_oxygens_on_Hf": 0.62}}, "Si_O_Si_bridges": 43, "oxygens_on_one_Si": 9, "O_O_bonds": 0}, "structure_from_the_learned_potentials": {"cell_angstrom": [10.5, 10.5, 29.0], "elements": "O O Si O O Si O O O O Si Si O Si O O Si Si Si O Si O O O Si Si O O O O Si Si O O O O Si O O O O O Si O Si Si O Si O O O O Si O O O O O O O O Si O Si Si Si O O Si O O O O O Hf O O O O O O Hf Hf Hf Hf O Hf Hf O O O O O O O Hf O Hf O O O O O O Hf O Hf Hf O O Hf O Hf O O O O O Hf Hf Hf O O Hf O O O Hf O O O Hf Hf O O Hf O O O O Hf Hf O O Dy O O Dy Dy Dy O Al O O Dy O O O O O Al Dy O O", "tags": "10011100110111100111001010010100011010000001010000110001011001111111010121122121211112211111222221211221122211222122111111112222111221221211222211111111111111111111", "positions_angstrom": [[0.161, 4.846, 11.759], [4.109, 6.675, 7.42], [1.584, 4.051, 7.944], [7.674, 0.13, 12.52], [7.228, 4.975, 11.032], [0.357, 3.852, 10.577], [2.352, 7.379, 5.667], [8.678, 5.124, 7.561], [2.602, 1.515, 10.174], [9.186, 3.71, 9.805], [1.629, 8.667, 6.388], [5.537, 2.306, 11.092], [1.012, 10.44, 11.969], [1.654, 9.117, 9.451], [6.662, 8.259, 12.022], [1.655, 8.47, 8.014], [7.398, 9.168, 8.477], [2.778, 8.019, 13.932], [7.865, 9.307, 11.651], [5.092, 1.343, 15.198], [3.836, 0.393, 6.245], [2.869, 3.189, 7.476], [3.046, 5.579, 17.056], [0.127, 3.354, 7.779], [1.973, 5.837, 15.871], [7.943, 5.652, 6.197], [7.91, 9.407, 5.377], [0.719, 10.482, 9.434], [6.96, 10.434, 7.556], [1.083, 8.166, 10.619], [5.672, 6.67, 7.84], [6.789, 10.482, 5.936], [5.194, 10.15, 5.695], [3.202, 9.556, 9.767], [4.0, 8.186, 12.86], [5.534, 3.272, 6.602], [0.508, 8.859, 11.991], [0.074, 8.82, 5.9], [6.182, 8.06, 8.536], [6.534, 6.389, 6.509], [7.602, 4.289, 5.324], [2.514, 9.981, 5.993], [3.943, 3.288, 6.246], [5.04, 0.991, 10.294], [9.007, 8.393, 6.102], [5.413, 7.349, 12.544], [3.984, 0.674, 7.851], [2.973, 6.073, 6.414], [8.116, 2.613, 7.227], [3.692, 1.853, 5.492], [0.341, 2.288, 10.998], [1.524, 4.285, 9.558], [9.042, 3.619, 8.075], [3.614, 4.779, 5.592], [7.008, 1.477, 5.291], [1.33, 4.514, 15.23], [8.846, 6.849, 5.55], [0.822, 7.011, 16.114], [7.093, 2.383, 10.598], [8.65, 8.45, 7.701], [5.913, 5.393, 8.808], [3.73, 0.564, 9.46], [4.901, 3.744, 10.614], [8.014, 3.573, 11.16], [1.162, 0.945, 10.691], [5.716, 5.156, 10.428], [9.392, 8.718, 12.013], [8.485, 3.249, 12.637], [7.038, 2.917, 6.061], [7.799, 9.537, 10.003], [1.665, 5.462, 7.166], [4.77, 9.591, 20.07], [0.467, 5.989, 23.702], [6.619, 2.429, 20.083], [10.491, 4.087, 19.32], [8.107, 7.731, 21.694], [5.386, 0.735, 21.889], [9.94, 10.098, 17.141], [8.151, 2.479, 23.648], [2.677, 0.432, 17.001], [0.461, 2.49, 23.708], [1.925, 7.289, 19.836], [9.961, 0.757, 19.055], [8.683, 7.618, 19.513], [3.316, 4.278, 19.092], [0.46, 9.492, 23.709], [6.859, 4.23, 23.275], [5.217, 7.778, 19.104], [9.344, 9.493, 20.088], [5.322, 7.874, 17.099], [7.004, 8.973, 18.957], [4.106, 6.123, 19.987], [8.107, 4.228, 21.69], [8.151, 9.476, 23.654], [5.386, 4.235, 21.885], [1.609, 7.741, 23.28], [0.136, 0.737, 21.892], [2.927, 1.266, 18.935], [2.857, 7.746, 21.693], [1.628, 5.383, 19.563], [5.155, 0.894, 18.057], [8.107, 0.727, 21.696], [5.386, 7.738, 21.887], [9.634, 2.418, 20.156], [5.358, 2.708, 16.902], [0.134, 7.74, 21.893], [4.271, 2.486, 22.174], [6.857, 7.731, 23.278], [5.752, 6.609, 13.92], [3.315, 2.854, 17.473], [1.607, 0.74, 23.283], [8.156, 5.975, 23.648], [9.522, 2.484, 22.177], [2.626, 2.264, 14.088], [5.71, 2.483, 23.702], [2.902, 9.492, 23.653], [2.902, 9.012, 15.198], [8.314, 4.026, 18.516], [6.906, 4.351, 19.752], [8.03, 9.547, 17.18], [9.008, 3.455, 16.642], [7.953, 0.703, 18.401], [7.02, 10.088, 15.627], [6.377, 0.542, 19.721], [2.858, 4.238, 21.689], [2.908, 5.99, 23.644], [2.905, 2.493, 23.651], [9.524, 5.984, 22.176], [8.959, 5.245, 15.472], [7.248, 2.663, 16.152], [3.063, 8.181, 18.542], [9.52, 9.487, 22.18], [6.856, 0.73, 23.28], [4.084, 2.587, 20.052], [5.714, 5.984, 23.699], [4.274, 5.987, 22.171], [6.815, 6.466, 19.563], [0.136, 4.235, 21.891], [9.486, 5.854, 20.127], [1.34, 0.054, 19.174], [1.612, 4.238, 23.278], [4.27, 9.487, 22.178], [5.709, 9.483, 23.706], [2.857, 0.744, 21.696], [4.626, 9.955, 16.217], [8.649, 7.527, 17.375], [5.432, 4.316, 18.206], [4.989, 6.011, 15.797], [10.09, 4.328, 13.784], [1.402, 9.081, 17.235], [2.943, 6.516, 14.66], [4.3, 2.544, 14.124], [1.293, 8.15, 13.236], [9.9, 2.549, 15.033], [1.586, 2.3, 15.891], [4.829, 3.864, 15.258], [10.394, 4.949, 17.527], [5.414, 2.251, 12.725], [0.327, 7.806, 18.856], [10.347, 2.33, 17.681], [9.753, 6.33, 16.658], [7.267, 1.355, 14.176], [1.714, 2.91, 19.343], [5.04, 6.352, 11.266]]}, "structure_after_r2SCAN": {"cell_angstrom": [10.5, 10.5, 29.0], "elements": "O O Si O O Si O O O O Si Si O Si O O Si Si Si O Si O O O Si Si O O O O Si Si O O O O Si O O O O O Si O Si Si O Si O O O O Si O O O O O O O O Si O Si Si Si O O Si O O O O O Hf O O O O O O Hf Hf Hf Hf O Hf Hf O O O O O O O Hf O Hf O O O O O O Hf O Hf Hf O O Hf O Hf O O O O O Hf Hf Hf O O Hf O O O Hf O O O Hf Hf O O Hf O O O O Hf Hf O O Dy O O Dy Dy Dy O Al O O Dy O O O O O Al Dy O O", "tags": "10011100110111100111001010010100011010000001010000110001011001111111010121122121211112211111222221211221122211222122111111112222111221221211222211111111111111111111", "positions_angstrom": [[0.117, 4.962, 11.608], [4.109, 6.675, 7.42], [1.584, 4.051, 7.944], [7.736, 0.127, 12.393], [7.236, 4.941, 10.988], [0.386, 3.88, 10.531], [2.352, 7.379, 5.667], [8.678, 5.124, 7.561], [2.696, 1.493, 10.242], [9.222, 3.702, 9.769], [1.629, 8.667, 6.388], [5.618, 2.265, 10.957], [0.989, 10.434, 11.955], [1.673, 9.149, 9.433], [6.709, 8.227, 11.897], [1.655, 8.47, 8.014], [7.398, 9.168, 8.477], [2.859, 7.985, 13.784], [7.916, 9.278, 11.594], [5.177, 1.327, 14.977], [3.836, 0.393, 6.245], [2.869, 3.189, 7.476], [3.109, 5.559, 16.844], [0.127, 3.354, 7.779], [2.056, 5.802, 15.641], [7.943, 5.652, 6.197], [7.91, 9.407, 5.377], [0.8, 10.552, 9.42], [6.96, 10.434, 7.556], [1.055, 8.187, 10.552], [5.672, 6.67, 7.84], [6.789, 10.482, 5.936], [5.194, 10.15, 5.695], [3.231, 9.531, 9.753], [4.078, 8.2, 12.724], [5.534, 3.272, 6.602], [0.519, 8.84, 11.95], [0.074, 8.82, 5.9], [6.182, 8.06, 8.536], [6.534, 6.389, 6.509], [7.602, 4.289, 5.324], [2.514, 9.981, 5.993], [3.943, 3.288, 6.246], [5.137, 0.924, 10.201], [9.007, 8.393, 6.102], [5.47, 7.334, 12.45], [3.984, 0.674, 7.851], [2.973, 6.073, 6.414], [8.116, 2.613, 7.227], [3.692, 1.853, 5.492], [0.42, 2.335, 11.008], [1.584, 4.278, 9.543], [9.042, 3.619, 8.075], [3.614, 4.779, 5.592], [7.008, 1.477, 5.291], [1.45, 4.475, 14.975], [8.846, 6.849, 5.55], [0.912, 6.985, 15.829], [7.159, 2.382, 10.434], [8.65, 8.45, 7.701], [5.913, 5.393, 8.808], [3.771, 0.532, 9.461], [4.927, 3.685, 10.505], [8.043, 3.555, 11.084], [1.224, 0.972, 10.722], [5.72, 5.113, 10.403], [9.412, 8.659, 12.006], [8.523, 3.214, 12.542], [7.038, 2.917, 6.061], [7.874, 9.531, 9.96], [1.665, 5.462, 7.166], [4.85, 9.621, 19.75], [0.571, 6.005, 23.368], [6.711, 2.451, 19.702], [10.591, 4.099, 19.037], [8.211, 7.746, 21.359], [5.491, 0.751, 21.554], [10.035, 10.106, 16.815], [8.256, 2.495, 23.314], [2.762, 0.441, 16.723], [0.566, 2.505, 23.373], [1.997, 7.308, 19.523], [10.052, 0.762, 18.75], [8.764, 7.632, 19.204], [3.385, 4.293, 18.8], [0.564, 9.508, 23.375], [6.964, 4.246, 22.941], [5.305, 7.796, 18.825], [9.433, 9.503, 19.759], [5.415, 7.866, 16.837], [7.094, 8.983, 18.65], [4.2, 6.131, 19.67], [8.212, 4.244, 21.356], [8.256, 9.492, 23.32], [5.491, 4.251, 21.551], [1.713, 7.756, 22.946], [0.241, 0.753, 21.557], [3.014, 1.265, 18.661], [2.961, 7.762, 21.359], [1.711, 5.4, 19.284], [5.236, 0.88, 17.766], [8.211, 0.743, 21.361], [5.491, 7.754, 21.553], [9.72, 2.425, 19.837], [5.424, 2.694, 16.666], [0.239, 7.756, 21.559], [4.376, 2.502, 21.84], [6.962, 7.747, 22.944], [5.855, 6.612, 13.811], [3.387, 2.848, 17.194], [1.711, 0.756, 22.949], [8.261, 5.99, 23.314], [9.627, 2.5, 21.843], [2.704, 2.193, 13.81], [5.815, 2.499, 23.368], [3.007, 9.507, 23.319], [2.971, 8.987, 15.032], [8.417, 4.071, 18.235], [6.989, 4.385, 19.448], [8.136, 9.543, 16.879], [9.093, 3.444, 16.402], [8.052, 0.705, 18.09], [7.086, 10.094, 15.37], [6.488, 0.552, 19.423], [2.962, 4.254, 21.355], [3.012, 6.006, 23.309], [3.009, 2.509, 23.317], [9.629, 6.0, 21.842], [9.025, 5.239, 15.236], [7.318, 2.687, 15.937], [3.145, 8.2, 18.246], [9.625, 9.503, 21.846], [6.96, 0.746, 22.946], [4.201, 2.598, 19.729], [5.818, 6.0, 23.365], [4.379, 6.003, 21.837], [6.897, 6.483, 19.27], [0.241, 4.251, 21.557], [9.577, 5.877, 19.804], [1.424, 0.049, 18.867], [1.716, 4.254, 22.944], [4.374, 9.503, 21.844], [5.814, 9.499, 23.372], [2.962, 0.76, 21.362], [4.722, 9.943, 15.994], [8.726, 7.52, 17.072], [5.522, 4.374, 17.865], [5.087, 5.951, 15.67], [10.166, 4.336, 13.622], [1.492, 9.09, 16.938], [3.063, 6.478, 14.461], [4.363, 2.512, 13.913], [1.362, 8.104, 13.124], [9.978, 2.529, 14.792], [1.665, 2.255, 15.634], [4.88, 3.836, 15.012], [10.515, 4.945, 17.236], [5.541, 2.23, 12.574], [0.413, 7.802, 18.526], [10.451, 2.335, 17.403], [9.848, 6.329, 16.4], [7.343, 1.409, 14.016], [1.804, 2.912, 19.063], [5.039, 6.305, 11.222]]}, "notes_on_the_results": {"known_limit": "Where our DFT code holds a lanthanide's 4f shell in the core, it uses pslibrary's PAW files with an added f projector. That projector was set by agreement with VASP, so a repeat in VASP isn't wholly independent. "}, "run_times": ["melt and quench of 2 cells with the learned potential PET-MAD, 64 runs (164 atoms): 2,226 to 5,604 s each on 4 vCPUs (AMD EPYC, Intel Xeon).", "r²SCAN relaxation in our DFT code, 128 runs (164 atoms): 126 to 999 s each on 16 vCPUs (AMD EPYC, Intel Xeon).", "HSE06 single point in our DFT code, 4 runs (164 atoms): 630 to 1,630 s each on 16 vCPUs (AMD EPYC, Intel Xeon)."]}